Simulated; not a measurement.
{"formula": "YPd2GeSi", "space_group": "I4mm", "property": "surface energy and work function", "of": {"face": "(1 0 1)", "terminations": ["Pd, with Ge at 0.55 Å beneath it as cut", "Y, with Pd at 0.99 Å beneath it as cut"]}, "method": {"name": "r²SCAN on a slab", "program": "dft", "known_error": "In our r²SCAN tests, work functions were 0.2 eV too low on average and up to 0.7 (37 faces of 16 crystals), and five elements' mean surface energies within 21% of measurement; compounds' are untested."}, "notes": ["The surface stress is rough: in our test on one face of a metal, it went from 0.8 to 1.9 N/m with the mesh and the thickness.", "The cut breaks 17.6 Y–Pd (3.23 to 3.31 Å), 8.8 Pd–Pd (2.95 Å), 8.8 Y–Ge (3.17 Å), 8.8 Y–Si (3.20 Å), 4.4 Pd–Ge (2.53 Å) and 4.4 Pd–Si (2.42 Å) bonds per nm², for the two new faces together.", "The slab's two sides differ, so its energy and stress are their means, and any pair of numbers is in the order of the terminations.", "The slab is bare and stoichiometric. A learned potential (PET-OMat) chose its cut and starting positions, from which r²SCAN relaxed it, with its middle held. A reconstruction may have been missed, and no other thickness was tried."], "structure": {"cell": {"a": 4.177, "c": 10.056}, "sites": [["Y", "2a", 0, 0, 0], ["Pd", "4b", 0, 0.5, 0.2444], ["Ge", "2a", 0, 0, 0.3863], ["Si", "2a", 0, 0, 0.6222]], "relaxed_in": "r²SCAN", "starting_structure": "a calculated one from the Open Quantum Materials Database", "slab": {"atoms": 20, "thickness_A": 15.4, "surface_cell": {"a": 4.18, "b": 5.83, "gamma": 111.0}}}, "values": {"mean_surface_energy_J_per_m2": 1.52, "work_function_eV": [4.82, 2.62], "mean_tensile_surface_stress_averaged_over_directions_N_per_m": 1.0, "outer_atoms_move_out_from_slab_middle_A": [{"Pd": -0.31}, {"Y": -0.38}]}, "ground_state": {"method": "r²SCAN", "program": "dft", "energy_above_hull_meV_per_atom": 0, "magnetic_order": "none"}, "notes_on_the_results": {"notes": ["Another cut of this face gives 1.51 J/m², as the mean of its two sides."]}, "run_times": {"this_property": ["The learned potential PET-OMat, first guess at the structure, which DFT may not use (5 atoms): 10 s on 4 vCPUs (AMD EPYC).", "The learned potential PET-OMat, screening and relaxations of candidate slabs, 3 runs (at most 112 atoms): from 31 s (1 face) to 3.2 min (12 faces) on 16 vCPUs (AMD EPYC), summing to 4.4 min.", "r²SCAN relaxation in a fixed cell, 5 runs (cell with vacuum): from 16 s (15 atoms, 81 k-points, 4 steps) to 94 s (30 atoms, 45 k-points, 5 steps) on 16 vCPUs, summing to 4.9 min.", "r²SCAN single point, 5 runs: from 34 s (20 atoms, 169 k-points, cell with vacuum) to 91 s (30 atoms, 100 k-points, cell with vacuum) on 16 vCPUs, summing to 4.9 min.", "r²SCAN single point, 4 runs: from 27 s (5 atoms, 13×13×13 k-mesh) to 2.4 min (5 atoms, 2,275 k-points) on 4 vCPUs (Intel Xeon), summing to 5.5 min.", "Together these used 4.2 vCPU-hours.", "These runs were for 5 cuts of its faces together."]}}